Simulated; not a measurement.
{"molecule": "WClBr4", "what": "The cross section and rate for the ionisation of tetrabromochlorotungsten by electrons, with its polarisability, in the gas", "formula": "Br4ClW", "about": "Each species is calculated as one molecule in vacuum, in its lowest form found. Molecules are chosen to fill series, and some have never been made.", "series": ["The ions of MClBr4, in the gas", "The ions of WCl₅₋ₙBrₙ, in the gas", "The ions of WClBrₙ, in the gas"], "method": {"structure": "The lowest form found of the neutral, a doublet, from starts that the learned potential OrbMol-v2 proposed. It was relaxed in ωB97X-D3(BJ), in PySCF.", "cross_section": "The binary-encounter-Bethe (BEB) model of Kim and Rudd (Phys. Rev. A 50, 3954), a formula with no fitted constant, on the binding and kinetic energies of Hartree–Fock orbitals from PySCF 2.15.1. Those are in def2-TZVP. The level with the largest share (60%) of the orbital that ωB97X-D3(BJ)'s ion lacks is moved to ωB97M-V's vertical ionisation energy, as is any that lies above that, and the others keep Hartree–Fock's energies, which are often too deep. The rates depend strongly on those levels, so they're rougher than the peak. It's the total over all the ions that a collision gives, but leaves out excitation followed by autoionisation. Orbitals of like energies are listed together. Atoms beyond Ne have that basis uncontracted, and SBKJC core potentials, after Huo and Kim (Chem. Phys. Lett. 319, 576). Ionisation from those cores is left out.", "on_G₀W₀'s_levels": "The same sum, on ωB97X-D3(BJ)'s orbitals in that basis, with their binding energies from PySCF's G₀W₀ (density-fitted, by analytic continuation), and with no level moved. Each estimates a band of the photoelectron spectrum, without spin–orbit coupling, though beyond about 20 eV a real band often breaks up into satellites. Levels that DFT puts deeper than 40 eV only keep DFT's energies, and are marked so. A level's make-up is Löwdin's, in the free atoms' orbitals. Each spin has levels of its own, which only roughly stand for the ion's multiplets.", "dipole_and_polarisability": "ωB97M-V without its VV10 term, in PySCF, with all electrons in x2c-TZVPPall and diffuse functions. The polarisability is the electronic part alone, from the dipole in small static fields."}, "checks_against_measurements": ["On 1 measured peak cross section of a transition metal's compound, BEB on Hartree–Fock's levels is off by 0.30 Å² (2.0%), but that is too few to judge. BEB on G₀W₀'s levels is off by 9.7%.", "The rates, and the cross sections away from the peak, aren't checked.", "On 23 measured first photoelectron bands of transition metals' compounds (mostly closed shells), G₀W₀ is off by a mean of 0.25 eV (2.6%) and at most 0.7 eV, which passes the limit of 5% that was set beforehand. Their deeper levels aren't checked.", "On 16 measured polarisabilities (of hydrides, halides, three metallocenes and OsO4), ωB97M-V is off by a mean of 0.31 Å³ (3.6%), which passes the limit of 6% that was set beforehand, as do its trends. It had no case like this one, so this counts as unchecked."], "doubts": ["Some of these results are doubtful; see the notes after them."], "vertical_ionisation_energy_eV": {"ωB97M-V": 8.74, "PBE0-D3(BJ)": 8.37, "r²SCAN-D4": 8.11, "B2GP-PLYP-D3(BJ)": 8.09, "CCSD(T)": 8.36}, "Hartree–Fock_orbitals_[binding_eV,kinetic_eV,electrons]": [[10.6, 20.5, 1], [10.6, 29.3, 1, "moved to the ionisation energy"], [11.1, 20.2, 3], [11.2, 26.2, 1], [11.3, 19.0, 2], [11.6, 19.2, 1], [11.6, 21.6, 2], [12.3, 18.8, 2], [13.3, 17.2, 2], [13.7, 18.8, 2], [13.9, 16.7, 1], [14.0, 22.1, 2], [14.6, 25.3, 2], [15.2, 21.4, 3], [15.3, 23.3, 3], [16.2, 31.8, 1], [16.6, 26.4, 2], [28.0, 14.4, 4], [28.9, 14.0, 4], [31.1, 15.9, 2], [56.9, 50.5, 2], [58.5, 50.2, 2], [59.4, 50.0, 2], [98.8, 36.9, 2]], "BEB_cross_section_Å²": {"10 eV": 0.122, "12 eV": 0.785, "15 eV": 3.58, "20 eV": 9.33, "30 eV": 16.3, "50 eV": 21.3, "70 eV": 21.9, "100 eV": 20.8, "200 eV": 15.9, "500 eV": 9.03, "1000 eV": 5.41}, "its_peak": {"eV": 66, "Å²": 22.0}, "BEB_rate_coefficient_for_Maxwellian_electrons_m³_per_s": {"kT = 2 eV": {"value": 5.6e-16, "with_the_methods'_highest_and_lowest_ionisation_energies": [5.6e-16, 6.4e-16]}, "kT = 3 eV": {"value": 4.8e-15, "with_the_methods'_highest_and_lowest_ionisation_energies": [4.8e-15, 5.2e-15]}, "kT = 5 eV": {"value": 3.2e-14, "with_the_methods'_highest_and_lowest_ionisation_energies": [3.2e-14, 3.3e-14]}, "kT = 10 eV": {"value": 1.6e-13, "with_the_methods'_highest_and_lowest_ionisation_energies": [1.6e-13, 1.7e-13]}}, "on_G₀W₀'s_levels": {"G₀W₀_levels_[binding_eV,kinetic_eV,electrons,make-up]": [[8.5, 38.5, 1, "54% Br 4p, 45% W 5d"], [9.8, 20.8, 1, "99% Br 4p"], [10.2, 21.3, 3, "96% Br 4p"], [10.5, 19.2, 3, "98% Br 4p"], [10.7, 19.4, 1, "98% Br 4p"], [10.8, 22.1, 2, "78% Br 4p, 20% Cl 3p"], [11.4, 19.2, 2, "88% Br 4p"], [12.3, 18.2, 3, "84% Br 4p"], [12.6, 18.6, 2, "79% Br 4p"], [12.8, 22.0, 2, "60% Br 4p, 34% Cl 3p"], [13.2, 26.1, 2, "61% Br 4p, 32% W 5d"], [13.3, 24.9, 1, "50% W 5d, 49% Br 4p"], [13.8, 21.9, 2, "68% Br 4p"], [13.8, 22.1, 2, "57% Cl 3p, 24% W 5d"], [13.8, 25.1, 2, "44% Cl 3p, 30% W 5d"], [15.0, 26.4, 2, "68% Cl 3p"], [23.8, 14.6, 4, "93% Br 4s"], [24.5, 14.3, 4, "88% Br 4s"], [26.0, 15.8, 2, "84% Cl 3s"], [52.0, 50.2, 4, "98% W 5p", "DFT's"], [52.6, 50.1, 2, "98% W 5p", "DFT's"], [88.1, 37.4, 2, "98% W 5s", "DFT's"]], "BEB_cross_section_Å²": {"10 eV": 0.144, "12 eV": 1.63, "15 eV": 5.73, "20 eV": 12.4, "30 eV": 20.3, "50 eV": 25.4, "70 eV": 25.7, "100 eV": 24.1, "200 eV": 18.1, "500 eV": 10.2, "1000 eV": 6.07}, "its_peak": {"eV": 62, "Å²": 25.8}, "BEB_rate_coefficient_for_Maxwellian_electrons_m³_per_s": {"kT = 2 eV": 9.2e-16, "kT = 3 eV": 7.3e-15, "kT = 5 eV": 4.4e-14, "kT = 10 eV": 2.1e-13}, "agreement": "Its first level, at 8.50 eV, is 2% below ωB97M-V's vertical ionisation energy without its spin–orbit shift. Its peak is 18% above that on Hartree–Fock's levels, and its rate at kT = 3 eV is 50% above theirs."}, "in_ωB97M-V": {"dipole_moment_D": 0.7, "mean_polarisability_Å³": 22.9}, "atoms_in_ωB97X-D3(BJ)_Å": "W 0.000 0.000 0.000; Cl -1.699 0.003 -1.415; Br -1.150 -1.450 1.587; Br 0.140 1.653 1.714; Br 1.701 -1.663 -0.177; Br 1.364 1.442 -1.415", "notes_on_the_results": {"doubts": ["ωB97M-V is 0.38 eV from CCSD(T) for the vertical ionisation energy, so the main value is unsure."]}, "run_times": ["ωB97X-D3(BJ) relaxations of a neutral species, with its vibrations, and its single points in four functionals and with spin–orbit coupling, and its ions at that structure, its Hartree–Fock orbitals and its dipole in small fields, in PySCF (6 atoms): 3,946 s on 8 vCPUs (AMD EPYC).", "ωB97X-D3(BJ) single points of a neutral and its cation, with the neutral's Hartree–Fock orbitals and G0W0 levels, in PySCF (6 atoms): 655 s on 8 vCPUs (AMD EPYC)."]}